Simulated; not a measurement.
{"formula": "C7H8CuIN2O2", "space_group": "P-1", "property": "band gap under pressure", "method": {"name": "r²SCAN+rVV10, from cells of slightly less and more volume with the shape and atoms relaxed, at 0 K", "program": "dft", "known_error": "In our tests of r²SCAN on nine mostly stiff crystals without moments, the gap's dE/d ln V was on average 1.0 eV from the measured one and its dE/dP 7 meV per GPa, though a soft crystal's error per GPa can be many times that."}, "notes": ["Its molecules, chains or layers are only weakly bound to one another, so the modulus, and any slope per GPa, is rough.", "The slopes leave out spin–orbit coupling, which can change them.", "The remaining notes are on the crystal's structure and ground state.", "r²SCAN binds monovalent Cu in halides too weakly against divalent Cu and the metal, by 0.3 to 0.5 eV for each Cu atom in our tests against measurement. So it makes the real CuCl, CuBr and CuI unstable, and halides with less Cu too stable.", "r²SCAN+rVV10 puts Cu's and Ag's filled d levels too high, so such a compound's gap is typically 0.6 to 1.1 eV too narrow, and can close."], "caution": "Some of these results are doubtful; see the notes after them.", "structure": {"cell": {"a": 4.166, "b": 9.644, "c": 11.223, "alpha": 83.01, "beta": 89.3, "gamma": 84.39}, "sites": [["N", "2i", 0.1064, 0.1989, 0.2207], ["N", "2i", 0.2546, 0.7145, 0.6397], ["H", "2i", -0.0125, 0.9208, 0.1195], ["H", "2i", 0.0716, 0.5673, 0.917], ["H", "2i", 0.1968, 0.1244, 0.2863], ["H", "2i", 0.1484, 0.8517, -0.0131], ["H", "2i", 0.2494, 0.2226, 0.149], ["H", "2i", 0.2655, 0.5906, 0.3433], ["H", "2i", 0.3997, 0.9342, 0.0797], ["H", "2i", 0.4178, 0.37, 0.4769], ["Cu", "2i", 0.1771, 0.8875, 0.5237], ["C", "2i", 0.1111, 0.6975, 0.7486], ["C", "2i", 0.19, 0.5769, 0.8304], ["C", "2i", 0.1979, 0.8703, 0.0784], ["C", "2i", 0.4124, 0.4727, 0.7984], ["C", "2i", 0.4419, 0.5111, 0.3151], ["C", "2i", 0.4867, 0.3449, 0.8849], ["C", "2i", 0.4721, 0.6107, 0.6107], ["O", "2i", 0.2722, 0.7398, 0.1529], ["O", "2i", 0.3444, 0.3194, 0.9792], ["I", "2i", 0.2959, 0.112, 0.6258]], "relaxed_in": "r²SCAN+rVV10", "starting_structure": "a measured one from the Crystallography Open Database"}, "values": {"gap_slope_with_pressure_meV_per_GPa": -58.7, "gap_slope_with_log_volume_eV": 0.88, "least_direct_gap_slope_with_log_volume_eV": 0.87, "hydrostatic_bulk_modulus_GPa": 15.0}, "ground_state": {"method": "r²SCAN+rVV10", "program": "dft", "energy_above_hull_meV_per_atom": 199, "band_gap_eV": 1.38, "band_gap_with_spin_orbit_eV": 1.33, "magnetic_order": "none"}, "notes_on_the_results": {"notes": ["With 2% less and more volume (steps of 0.02 in ln V), and the shape and atoms relaxed, the pressure changes by +0.33 and −0.27 GPa, which is a bulk modulus of 15.0 GPa. Each 1% of volume changes a by 0.25%, b by 0.59% and c by 0.26%, and the angles too.", "The r²SCAN+rVV10 gap changes by −18 meV when squeezed and by +17 meV when stretched, so dE/d ln V is 0.88 eV and dE/dP is −58.7 meV per GPa.", "The gap stays direct, so the least direct gap has nearly the same slope.", "A slope of under 1 eV in the volume is within the method's error, so even its sign is unsure.", "The remaining notes are on the crystal's structure and ground state.", "Its volume ends 7% smaller than in the measured structure from which it began. The calculation leaves out thermal and zero-point expansion."]}, "run_times": {"this_property": ["r²SCAN+rVV10 relaxation in a fixed cell, 11 runs (42 atoms, 96 k-points): from 21 s (1 step) to 4.5 min (9 steps) on 16 vCPUs, summing to 15 min.", "r²SCAN+rVV10 single point with band energies, 3 runs (42 atoms): from 9 s (20 k-points, bands at 30 k-points) to 11 s (24 k-points, bands at 47 k-points) on 16 vCPUs, summing to 30 s.", "Together these used 4.2 vCPU-hours."]}}